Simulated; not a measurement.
{"property": "XPS core-level shifts at a defect", "host": "α-Al₂O₃", "formula": "Al2O3", "space_group": "R-3c", "defect": "Ga on a site of Al next to a vacancy of O", "symbol": "Ga_Al–v_O(+2)", "charge": 2, "series": ["Core-level shifts of Ga in α-Al₂O₃", "Core-level shifts of the host's atoms around a guest on a site of Al next to a vacancy of O in α-Al₂O₃"], "method": "Every value is calculated by DFT, and not measured, in the plane-wave PAW program VASP 6.6.1. The cell has 190 sites, on a lattice from r²SCAN in our DFT code, with one mean-value k-point, a cutoff of 410 eV, a finer grid for the density than usual and the PAW files Al_GW, Ga_d_GW and O. The start is the lowest state of this charge in an earlier search of many sites, shapes and spins, in r²SCAN and HSE06. Its relaxation is in the meta-GGA r²SCAN, as a closed shell. That state's bonds, charges and core levels are used to choose at most three atoms, within 5.5 Å of the defect. On that structure, r²SCAN, the screened hybrid HSE06 and the GGA PBEsol give each one's binding energy as the difference of two total energies (ΔSCF), without and with a whole core hole. Its electron leaves the cell, the valence electrons relax, and the atoms and the other core electrons are held. The hole has no spin, and there is no spin–orbit coupling. Such an energy holds a constant of the PAW file, so only its shift is given, from a reference in the same supercell. Our own code aligns each cell with the perfect one by its far atoms' core levels, and takes out the potential of a charged defect's images, as Kumagai and Oba's point charges (Phys. Rev. B 89, 195205) in the crystal's calculated static permittivity. Bader charges are from critic2, with the smooth valence density summed in the whole density's basins, so they can differ from all-electron ones. The warm-ups start from neutral atoms' density, which in a charged cell draws a harmless warning from VASP's mixer (BRMIX).", "definitions": "A positive shift is to a higher binding energy. It's that between two peaks of one sample, with one Fermi level, in the limit of few defects. A defect that moves the Fermi level also moves all the peaks together, which isn't counted. A charged defect's own potential is counted, with no screening by free carriers or by a nearby defect of the other sign. The initial-state part is from the Kohn–Sham core level in the ground state, and the screening part is the rest, which is negative where the electrons screen the hole better than at the reference. The final state is the one that an SCF with a closed shell reached, and there are no satellites, widths or intensities. Few atoms lie beside a dilute defect, so a shift doesn't show that its peak could be seen. A small v is a vacancy.", "lab_check": "This method missed its lab check, whose mark was a mean miss of 25%. On 36 shifts of a host's atom with one or two known bonds changed, r²SCAN's mean miss was 0.63 eV, or 56% of the measured shifts' mean size (59% in HSE06 and 52% in PBEsol). Of the 34 that were measured at 0.3 eV or more, it gave 33 the right sign and 1 almost no shift, but it gave the smaller shift of Si–H in silicon the wrong sign. All are lines of O, C, Si, Ge or As, so no metal's line was checked, and none was measured at a lone defect in a bulk crystal. They are of the same bond at a surface, at an interface or in a film, where its strain, screening and charge differ. Our shift was too large in 13 of the 14 where our defect was charged (mostly O–H), and too small in 15 of the 22 where it was neutral. On 6 shifts between two forms of a guest, mostly in heavily doped or implanted samples, r²SCAN's mean miss was 2.55 eV (89%), with every sign right. Most of that miss is from two shifts in SiO₂ between forms of opposite charge, which it made about 2.5 times too large.", "known_error": "In our tests in r²SCAN, a cell about twice as large moved 35 shifts at 16 charged defects by a mean 0.02 eV (1.5% of their mean size) and at most 0.08, and 12 shifts at 6 neutral ones by a mean 0.04 eV (6%) and at most 0.15, at a deep defect in silicon. A cutoff of 600 eV with harder PAW files for the light elements moved 20 shifts by a mean 0.01 eV (0.7%). Like atoms' core levels in the perfect cells differ by up to 0.04 eV, and mostly by under 0.01, so a shift of under 0.1 eV means little. Searching 61 defects again, with three times the random moves, found a lower state at 7 of their 183 stable charges (4%).", "notes": ["In our tests on a few gas molecules, the frozen core of this PAW file for Al put two Al 2p shifts a mean 0.15 eV (12%) off all-electron ΔSCF's in PySCF."], "lines": [{"line": "Ga 2p", "atom": "Ga1", "which": "the defect's own Ga", "neighbours_in_r²SCAN": "5 O at 1.82 to 2.06 Å", "Bader_charge_in_r²SCAN_e": 1.92, "against": "the line of Ga_Al(0) in the same crystal", "shift_eV": {"r²SCAN": 1.22, "HSE06": 1.24, "PBEsol": 1.2}, "agreement_between_methods": "The three methods agree on the sign. They span 0.04 eV, or 3% of their mean size.", "parts_in_r²SCAN_eV": {"initial_state": 1.3, "screening": -0.08}, "alignment_and_images_included_in_r²SCAN_eV": 0.63, "reference_sites_in_r²SCAN": [{"neighbours": "6 O at 1.90 to 2.05 Å", "Bader_charge_e": 1.98}]}, {"line": "O 1s", "atom": "O4", "which": "the O whose bonds the defect changes most, or one of several such, which is on or near a site of its own, 1.9 Å from the nearest part of the defect", "neighbours_in_r²SCAN": "1 Ga at 1.89 Å and 3 Al at 1.90 to 2.00 Å", "Bader_charge_in_r²SCAN_e": -1.56, "against": "the line of O in the perfect crystal", "shift_eV": {"r²SCAN": 1.1, "HSE06": 1.14, "PBEsol": 1.08}, "agreement_between_methods": "The three methods agree on the sign. They span 0.06 eV, or 5% of their mean size.", "parts_in_r²SCAN_eV": {"initial_state": 1.47, "screening": -0.37}, "alignment_and_images_included_in_r²SCAN_eV": 0.63, "reference_sites_in_r²SCAN": [{"neighbours": "4 Al at 1.86 to 1.97 Å", "Bader_charge_e": -1.68}]}, {"line": "Al 2p", "atom": "Al9", "which": "the Al whose bonds the defect changes most, or one of several such, which is on or near a site of its own, 2.2 Å from the nearest part of the defect", "neighbours_in_r²SCAN": "5 O at 1.78 to 1.93 Å", "Bader_charge_in_r²SCAN_e": 2.49, "against": "the line of Al in the perfect crystal", "shift_eV": {"r²SCAN": 1.04, "HSE06": 1.07, "PBEsol": 1.02}, "agreement_between_methods": "The three methods agree on the sign. They span 0.05 eV, or 5% of their mean size.", "parts_in_r²SCAN_eV": {"initial_state": 1.05, "screening": -0.01}, "alignment_and_images_included_in_r²SCAN_eV": 0.63, "reference_sites_in_r²SCAN": [{"neighbours": "6 O at 1.86 to 1.97 Å", "Bader_charge_e": 2.52}]}], "structure_in_r²SCAN": {"shape": "One Ga lies on a 6-fold site of Al, with 5 O at 1.82 to 2.06 Å. A 4-fold site of O is empty, 2.16 Å from the Ga.", "largest_force_eV_per_Å": 0.02, "triplet_above_the_closed_shell_at_this_structure_and_k_point_eV": 4.23, "nearest_and_most_shifted_atoms": {"columns": "atom, x, y and z (Å from the defect's middle), Bader charge (e), and initial-state shift (eV; Al 2p, Ga 2p and O 1s) from its own site in the perfect crystal, or for one of the defect's own atoms from its reference", "rows": ["Ga1 0.781 -0.012 0.746 +1.92 +1.30", "O2 2.456 -0.099 1.454 -1.55 +1.16", "O3 -0.117 1.502 1.374 -1.55 +1.25", "O4 -0.310 -1.413 1.393 -1.56 +1.47", "O5 1.342 -1.210 -0.764 -1.59 +1.29", "O6 1.319 1.244 -0.793 -1.60 +1.22", "Al7 -1.843 1.592 -1.746 +2.49 +1.04", "Al8 0.816 0.027 -2.194 +2.50 +0.96", "Al9 -1.861 -1.582 0.256 +2.49 +1.05", "O10 -0.274 1.365 -2.859 -1.68 +1.17", "O11 -0.086 -1.412 -2.846 -1.68 +0.92", "O12 -2.403 -0.126 1.361 -1.68 +1.12", "O13 -2.411 0.150 -2.856 -1.68 +1.05", "Al14 3.095 -1.378 0.095 +2.52 +0.82", "O15 -3.326 1.286 -0.752 -1.68 +0.92", "O16 -3.332 -1.261 -0.739 -1.68 +0.93"]}, "references": {"Ga_Al(0)": "One Ga lies on a 6-fold site of Al, with 6 O at 1.90 to 2.05 Å."}, "primitive_cell_Å": ["-4.7596 0.0000 0.0000", "2.3798 -4.1219 0.0000", "-2.3798 1.3740 4.3321"], "supercell_matrix": [[-2, -3, -1], [0, 2, -1], [3, 0, -1]], "nearest_image_Å": 12.7}, "run_times": ["r²SCAN relaxation in VASP, with core levels and a triplet's single point, 2 runs (189 to 190 atoms): 420 to 518 s each on 16 vCPUs (AMD EPYC, Intel Xeon).", "r²SCAN relaxation of the perfect cell in VASP, with core levels (190 atoms): 185 s on 16 vCPUs (Intel Xeon).", "r²SCAN single point in VASP, and its Bader charges in critic2, 3 runs (189 to 190 atoms): 443 to 488 s each on 16 vCPUs (AMD EPYC, Intel Xeon).", "r²SCAN single points without a core hole and with each, in VASP, from a semilocal warm-up, 4 runs (189 to 190 atoms): 357 to 705 s each on 16 vCPUs (AMD EPYC, Intel Xeon).", "HSE06 single point without a core hole, in VASP, from a semilocal warm-up, 3 runs (189 to 190 atoms): 898 to 1,472 s each on 16 vCPUs (AMD EPYC).", "HSE06 single point with a core hole, in VASP, from a semilocal warm-up, 6 runs (189 to 190 atoms): 961 to 1,763 s each on 16 vCPUs (AMD EPYC, Intel Xeon).", "PBEsol single points without a core hole and with each, in VASP, from a semilocal warm-up, 4 runs (189 to 190 atoms): 172 to 431 s each on 16 vCPUs (AMD EPYC, Intel Xeon).", "PBEsol single point without a core hole, in VASP, from a semilocal warm-up (190 atoms): 137 s on 16 vCPUs (AMD EPYC)."]}